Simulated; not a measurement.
{"formula": "RbLaCdSe3", "space_group": "Cmcm", "property": "Bader charges", "method": {"name": "r²SCAN+rVV10, with Bader's analysis of the density", "program": "our DFT code", "known_error": "In our tests on over 100 crystals, our DFT code's and VASP's mean charges of an element differed by 0.01 e in the median, and by about 0.3 e at most, in perchlorates, where our DFT code's match a calculation with all the electrons."}, "notes": ["A Bader charge is not an oxidation state: in a salt it's usually smaller, and in an alloy it also counts how the atoms share the space.", "Our own script averages the atoms' charges, and gives any maximum of the density on a bond between two like atoms of a non-metal or metalloid to those atoms.", "The remaining notes are on the crystal's structure and ground state.", "The gap in r²SCAN+rVV10 is typically 20 to 30% too narrow, by our tests."], "values": {"mean_charges_e": {"Rb": 0.82, "La": 1.85, "Cd": 0.64, "Se": -1.1}, "mean_basin_volumes_Å3": {"Rb": 29.1, "La": 21.9, "Cd": 20.7, "Se": 39.4}}, "structure": {"cell": {"a": 4.414, "b": 14.943, "c": 11.518}, "sites": [["Rb", "4c", 0, 0.2546, 0.25], ["La", "4a", 0, 0, 0], ["Cd", "4c", 0, 0.5381, 0.25], ["Se", "4c", 0, 0.9323, 0.25], ["Se", "8f", 0, 0.3694, 0.5583]], "relaxed_in": "r²SCAN+rVV10", "starting_structure": "a calculated one from the Alexandria database"}, "ground_state": {"method": "r²SCAN+rVV10", "program": "our DFT code", "energy_above_hull_meV_per_atom": 11, "magnetic_order": "none"}, "run_times": {"this_property": ["Our DFT code, r²SCAN+rVV10 single point with Bader charges (12 atoms, 120 k-points): 57 s on 4 vCPUs (Intel Xeon)."]}}